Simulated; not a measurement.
{"formula": "LaCe2Cu2Al7", "space_group": "R-3m", "property": "orbital make-up of the electronic states", "method": {"name": "r²SCAN, with Löwdin's projections of the states", "program": "our DFT code", "known_error": "In our tests on 61 crystals, our DFT code and VASP agreed within 0.05 eV on a centre and 1 point on a share nine times in ten, but another choice of orbitals often changes a share by 10 to 60% of itself, and typically moves a centre by 0.1 eV, or by 0.3 for an early metal's d and 0.7 for a metal's p."}, "notes": ["Our DFT code projects the states on free atoms' orbitals, made orthogonal by Löwdin's method, and our own script averages over energy, so counts and shares are approximate.", "A shell's centre is the mean energy of the middle 80% of its filled states, over all its element's atoms, and its marks are the means around their 10% and 90% points. Its count includes its share of the bonds, so a formally empty shell has one too.", "Energies are from the Fermi level, and states are counted down to −12 eV, or −17 for La 5d, Ce 5d and Al 3p. A shell may have gaps between its marks, so its centre is a mean and needn't be a level. Weight in a distant band can pull a mark far out, and the centre too.", "Densities of states are of both spins, and are converged to about 5%, except beside narrow peaks and in dips. Those at the Fermi level are averaged over about 0.1 eV, so beside a steep edge they take in its tail.", "The rest of the states lies in shells that aren't named, such as most elements' outer s, or in no orbital, as between the atoms. Most metals' empty p shells aren't projected on, so their neighbours' counts and shares take in part of that weight.", "The d shells of La and Ce are wide enough to take in part of the neighbours' states, so their weight in the filled states and at the Fermi level can be too high.", "The f shell of La is empty in the free atom, so its count is mixed in from other states, and its weight in the filled states and at the Fermi level depends much on the projection.", "These states are calculated without spin–orbit coupling, which would split Ce 4f.", "The remaining notes are on the crystal's structure and ground state.", "r²SCAN leaves the 4f electron of trivalent Ce at the Fermi level, which can make an insulator a metal. A partly filled 4f shell has several states in r²SCAN, and a calculation can end in one that is up to 0.1 eV per atom above the lowest.", "r²SCAN can give a metal moments that are too large, or that the real one lacks, and can choose the wrong order."], "caution": "The crystal's structure or ground state is in some doubt; see the notes after the results.", "values": {"filled_shells": {"La 5d": {"electrons_per_atom": 2.3, "centre_eV": -2.27, "lower_mark_eV": -5.9, "upper_mark_eV": -0.3}, "La 4f": {"electrons_per_atom": 0.2, "centre_eV": -1.77, "lower_mark_eV": -4.5, "upper_mark_eV": -0.2}, "Ce 5d": {"electrons_per_atom": 2.5, "centre_eV": -1.95, "lower_mark_eV": -5.4, "upper_mark_eV": -0.3}, "Ce 4f": {"electrons_per_atom": 1.1, "centre_eV": -0.25, "lower_mark_eV": -1.3, "upper_mark_eV": -0.1}, "Cu 3d": {"electrons_per_atom": 9.7, "centre_eV": -3.58, "lower_mark_eV": -4.4, "upper_mark_eV": -2.7}, "Al 3p": {"electrons_per_atom": 2.2, "centre_eV": -2.96, "lower_mark_eV": -7.0, "upper_mark_eV": -0.7}}, "states_at_the_fermi_level_per_eV_per_atom": 0.62, "mean_states_per_eV_per_atom_in_ranges_from_the_fermi_level": {"−1.5 to 0 eV": 0.62, "−0.3 to 0 eV": 0.88, "0 to 0.3 eV": 0.41, "0 to 1.5 eV": 1.12}, "shares_at_the_fermi_level_percent": {"Ce 4f": 41, "Al 3p": 23, "Ce 5d": 17, "La 5d": 9, "Cu 3d": 2, "La 4f": 1, "the rest": 7}, "states_at_the_fermi_level_per_eV_per_atom_of_its_element": {"La 5d": 0.7, "La 4f": 0.073, "Ce 5d": 0.63, "Ce 4f": 1.54, "Cu 3d": 0.061, "Al 3p": 0.24}}, "structure": {"cell": {"a": 5.591, "c": 25.929}, "sites": [["La", "3a", 0, 0, 0], ["Ce", "6c", 0, 0, 0.143], ["Cu", "6c", 0, 0, 0.3358], ["Al", "3b", 0, 0, 0.5], ["Al", "18h", 0.1637, 0.8363, 0.256]], "relaxed_in": "r²SCAN", "starting_structure": "a calculated one from the Open Quantum Materials Database"}, "ground_state": {"method": "r²SCAN", "program": "our DFT code", "energy_above_hull_meV_per_atom": 0, "magnetic_order": "antiferromagnetic", "kind_of_order_is_decided_in_this_method": false}, "notes_on_the_results": {"notes": ["Within 1.5 eV of the Fermi level the density of states, per eV and atom and averaged over about 0.1 eV, is highest (1.77) at the upper end of that range. Within 1.5 eV of the Fermi level it is lowest (0.36) at +0.20 eV.", "The remaining notes are on the crystal's structure and ground state.", "The magnetic order is undecided, since the states that were compared may fill their orbitals differently."]}, "run_times": {"this_property": ["Our DFT code, r²SCAN single point with density of states, with its SCF unconverged (24 atoms, 196 k-points, 1,183-point k-mesh for the density of states, spin-polarised): 7.7 min on 16 vCPUs (Intel Xeon).", "Our DFT code, r²SCAN single point with density of states (24 atoms, 196 k-points, 1,183-point k-mesh for the density of states, spin-polarised): 23 min on 32 vCPUs (Intel Xeon).", "Together these used 14 vCPU-hours."]}}